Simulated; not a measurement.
{"formula": "TaWMo2", "space_group": "Fm-3m", "property": "relaxed structure and formation energy", "method": {"name": "r²SCAN", "program": "dft", "known_error": "On alloys and other crystals with few anions or none in our tests, it missed measured formation enthalpies by 0.05 eV per atom and volumes by 1.5% on average. Its competing phases and elements may have used any of our builds. Put on one zero, their energies agreed within 0.13 meV per atom in nine of ten, but about one magnetic run in fifty ended in another state."}, "notes": ["A learned potential took the relaxation's first steps, and DFT finished it. No distortion of lower symmetry was looked for, except any that an order of spins or orbitals brings, so the crystal may be unstable against one.", "The values with spin–orbit coupling rest on a further run, with no atom moved. All the others leave it out.", "The hull is built from a list of measured and predicted phases of these elements, in the same method. Most of those were relaxed by a learned potential and then loosely by DFT, which in a few left the potential's cell as it was.", "In our tests the cohesive energies of 22 transition metals missed by 0.4 eV per atom on average, and a compound carries its elements' errors in proportion.", "The states at the Fermi level are averaged over about 0.1 eV.", "The formation energy is relative to bcc Ta, bcc W and bcc Mo.", "Our list of phases has no other structure of this formula, so none was compared."], "values": {"formation_energy_eV_per_atom": -0.141, "energy_above_hull_meV_per_atom": 2, "cohesive_energy_eV_per_atom": 6.94, "band_gap_eV": 0.0, "states_at_fermi_level_per_eV_per_atom": 0.47, "unenhanced_sommerfeld_coefficient_mJ_per_K2_per_mol_of_atoms": 1.1, "density_g_per_cm3": 14.3, "volume_Å3_per_atom": 16.16, "magnetic_order": "none", "formation_energy_with_spin_orbit_eV_per_atom": -0.14, "band_gap_with_spin_orbit_eV": 0.0, "states_at_fermi_level_with_spin_orbit_per_eV_per_atom": 0.48, "dimensions_of_bonding": 3, "is_polar": false, "nearest_neighbours_Å": {"Ta–Mo": 2.76, "W–Mo": 2.76}, "neighbours": {"Ta": "8 Mo at 2.76 Å and 6 W at 3.19 Å", "W": "8 Mo at 2.76 Å and 6 Ta at 3.19 Å", "Mo": "4 Ta at 2.76 Å, 4 W at 2.76 Å and 6 Mo at 3.19 Å"}, "lowest_mixture_of_other_formulas": [{"formula": "Ta2W3Mo4", "space_group": "P-3m1", "share_of_atoms": 0.75, "formation_energy_eV_per_atom": -0.131, "structure_is_from": "Alexandria"}, {"formula": "TaMo2", "space_group": "I4/mmm", "share_of_atoms": 0.25, "formation_energy_eV_per_atom": -0.182, "structure_is_from": "OQMD"}], "energy_above_that_mixture_meV_per_atom": 2}, "structure": {"cell": {"a": 6.371}, "sites": [["Ta", "4a", 0, 0, 0], ["W", "4b", 0.5, 0.5, 0.5], ["Mo", "8c", 0.25, 0.25, 0.25]], "relaxed_in": "r²SCAN", "before_relaxation": {"source": "a calculated one from the Open Quantum Materials Database", "space_group": "Fm-3m", "cell": {"a": 6.395}, "sites": [["Ta", "4a", 0, 0, 0], ["W", "4b", 0.5, 0.5, 0.5], ["Mo", "8c", 0.25, 0.25, 0.25]]}}, "notes_on_the_results": {"notes": ["The relaxed crystal is itself among the listed phases, one from OQMD.", "No lower state came from starting with parallel or opposed spins."]}, "run_times": {"relaxation_and_ground_state": ["The learned potential PET-MAD, first guess at the structure, which DFT may not use (4 atoms): 9 s on 4 vCPUs (AMD EPYC).", "r²SCAN single point, 9 runs (4 atoms): from 4 s (5×5×5 k-mesh, spin-polarised) to 6 s (8×8×8 k-mesh, spin-polarised, light settings) on 4 vCPUs (AMD EPYC), summing to 44 s.", "r²SCAN relaxation, 2 runs (4 atoms, 5 steps): 5 s (8×8×8 k-mesh) and 10 s (15×15×15 k-mesh) on 4 vCPUs (AMD EPYC).", "r²SCAN single point with band energies (4 atoms, 9×9×9 k-mesh, bands at 132 k-points): 5 s on 4 vCPUs (AMD EPYC).", "r²SCAN single point with density of states (4 atoms, 13×13×13 k-mesh): 7 s on 4 vCPUs (AMD EPYC).", "r²SCAN+SOC single point with density of states (4 atoms, 13×13×13 k-mesh): 12 s on 16 vCPUs (AMD EPYC).", "Together these used 8.5 vCPU-minutes."]}}